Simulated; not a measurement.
{"formula": "MgPd2Sb2", "space_group": "Pmmn", "property": "Bader charges", "method": {"name": "r²SCAN, with Bader's analysis of the density", "program": "our DFT code", "known_error": "In our tests on over 100 crystals, our DFT code's and VASP's mean charges of an element differed by 0.01 e in the median, and by about 0.3 e at most, in perchlorates, where our DFT code's match a calculation with all the electrons."}, "notes": ["Sites are numbered by element in the order of the structure's list, and are given only where an element's atoms differ by 0.05 e or more.", "A Bader charge is not an oxidation state: in a salt it's usually smaller, and in an alloy it also counts how the atoms share the space.", "Our own script averages the atoms' charges, and gives any maximum of the density on a bond between two like atoms of a non-metal or metalloid to those atoms.", "Electrons between the atoms, as in an electride, count as an atom's unless the density has a maximum there.", "The values leave out spin–orbit coupling."], "values": {"mean_charges_e": {"Mg": 1.61, "Pd": -0.83, "Sb": 0.02}, "charges_of_unlike_sites_e": {"Pd1": -0.77, "Pd2": -0.89, "Sb1": 0.11, "Sb2": -0.06}, "mean_basin_volumes_Å3": {"Mg": 6.3, "Pd": 21.9, "Sb": 26.0}}, "structure": {"origin_choice": 2, "cell": {"a": 4.516, "b": 4.649, "c": 9.734}, "sites": [["Mg", "2a", 0.25, 0.25, 0.1718], ["Pd", "2b", 0.25, 0.75, 0.3337], ["Pd", "2b", 0.25, 0.75, 0.9915], ["Sb", "2a", 0.25, 0.25, 0.4882], ["Sb", "2a", 0.25, 0.25, 0.8378]], "relaxed_in": "r²SCAN", "starting_structure": "a calculated one from the Alexandria database"}, "ground_state": {"method": "r²SCAN", "program": "our DFT code", "energy_above_hull_meV_per_atom": 119, "magnetic_order": "none"}, "run_times": {"this_property": ["Our DFT code, r²SCAN single point with Bader charges (10 atoms, 448 k-points): 39 s on 4 vCPUs (AMD EPYC)."]}}